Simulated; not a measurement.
{"formula": "BaAu2P4", "space_group": "Fddd", "property": "self-trapping of a carrier as a small polaron", "of": {"carrier": "electron"}, "method": {"name": "r²SCAN supercell at one k-point, searched from several distortions in PBEsol, with the carrier's self-interaction avoided by taking its energy from an orbital of the distorted, neutral cell and its forces from a run with a twentieth of it", "program": "VASP 6.6.1, with our DFT code for the permittivities", "known_error": "In 34 cases in oxides and halides, of which only three were free holes, it agreed with measurement on whether a carrier traps itself."}, "notes": ["A starting distortion around a single atom was calculated for Au and Ba, and for no other element.", "The values leave out spin–orbit coupling."], "caution": "The crystal's structure or ground state is in some doubt; see the notes after the results.", "values": {"trapping_energy_eV": 0.0}, "structure": {"origin_choice": 2, "cell": {"a": 6.456, "b": 9.061, "c": 22.313}, "sites": [["Ba", "8a", 0.125, 0.125, 0.125], ["Au", "16g", 0.125, 0.125, 0.2892], ["P", "32h", 0.0638, 0.0116, 0.546]], "relaxed_in": "r²SCAN", "starting_structure": "a measured one from the Crystallography Open Database"}, "ground_state": {"method": "r²SCAN", "program": "our DFT code", "energy_above_hull_meV_per_atom": 0, "magnetic_order": "none"}, "notes_on_the_results": {"notes": ["The supercell has 56 atoms, and its images lie 11.1 Å apart. In that cell, at one mean-value k-point, away from Γ, VASP relaxed three starting distortions with PBEsol, in which none bound the electron, and then the likeliest of them with r²SCAN. In r²SCAN, at that k-point, the undistorted cell's lowest empty orbital is 55% on Au, 27% on P and 18% on Ba, counting only what lies within spheres about the atoms, which would miss much of it if it is s-like.", "No self-trapped electron was found. From the likeliest starting structure it spread too far to count as localised in both functionals, even when the forces that it exerts on the atoms were artificially increased. So the trapping energy is given as 0. A large polaron, wider than the cell, isn't ruled out.", "The remaining notes are on the crystal's structure and ground state.", "In r²SCAN, a gap as narrow as this crystal's is often half the real one, or less."]}, "run_times": {"this_property": ["Our DFT code, r²SCAN single point (14 atoms, 32 k-points): 8 s on 4 vCPUs (AMD EPYC).", "Our DFT code, r²SCAN DFPT Γ-point phonons, permittivity and Born charges with their ground state (14 atoms, 96 k-points, 280-point k-mesh for the density and further k-points of its own for the field's response): 2.0 min on 16 vCPUs (AMD EPYC).", "Our DFT code, r²SCAN DFPT Γ-point phonons with their ground state (14 atoms, 297 k-points): 1.8 min on 16 vCPUs (AMD EPYC)."]}}